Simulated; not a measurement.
{"formula": "Fe5Si", "space_group": "C2/m", "property": "orbital make-up of the electronic states", "method": {"name": "r²SCAN, with Löwdin's projections of the states", "program": "our DFT code", "known_error": "In our tests on 61 crystals, our DFT code and VASP agreed within 0.05 eV on a centre and 1 point on a share nine times in ten, but another choice of orbitals often changes a share by 10 to 60% of itself, and typically moves a centre by 0.1 eV, or by 0.3 for an early metal's d and 0.7 for a metal's p."}, "notes": ["Our DFT code projects the states on free atoms' orbitals, made orthogonal by Löwdin's method, and our own script averages over energy, so counts and shares are approximate.", "A shell's centre is the mean energy of the middle 80% of its filled states, over all its element's atoms, and its marks are the means around their 10% and 90% points. Its count includes its share of the bonds, so a formally empty shell has one too.", "Energies are from the Fermi level, and states are counted down to −12 eV, or −17 for Si 3p. A shell may have gaps between its marks, so its centre is a mean and needn't be a level. Weight in a distant band can pull a mark far out, and the centre too.", "Densities of states are of both spins, and are converged to about 5%, except beside narrow peaks and in dips. Those at the Fermi level are averaged over about 0.1 eV, so beside a steep edge they take in its tail.", "The rest of the states lies in shells that aren't named, such as most elements' outer s, or in no orbital, as between the atoms. Most metals' empty p shells aren't projected on, so their neighbours' counts and shares take in part of that weight.", "The remaining notes are on the crystal's structure and ground state.", "r²SCAN puts the magnetic metals Cr, Fe and Co too low in energy beside many of their compounds, so one that has been made can seem unstable, most of all where that element is among its competing phases.", "r²SCAN can give a metal moments that are too large, or that the real one lacks, and can choose the wrong order."], "caution": "The crystal's structure or ground state is in some doubt; see the notes after the results.", "structure": {"cell": {"a": 8.643, "b": 2.947, "c": 5.729, "beta": 108.48}, "sites": [["Fe", "2a", 0, 0, 0], ["Fe", "4i", 0.3354, 0, 0.1687], ["Fe", "4i", 0.3284, 0, 0.6662], ["Si", "2c", 0, 0, 0.5]], "relaxed_in": "r²SCAN", "starting_structure": "a calculated one from the Alexandria database"}, "values": {"filled_shells": {"Fe 3d": {"electrons_per_atom": 6.8, "centre_eV": -2.58, "lower_mark_eV": -4.8, "upper_mark_eV": -0.9}, "Si 3p": {"electrons_per_atom": 3.2, "centre_eV": -4.7, "lower_mark_eV": -7.5, "upper_mark_eV": -1.5}}, "states_at_the_fermi_level_per_eV_per_atom": 0.47, "mean_states_per_eV_per_atom_in_ranges_from_the_fermi_level": {"−1.5 to 0 eV": 0.97, "−0.3 to 0 eV": 0.55, "0 to 0.3 eV": 0.57, "0 to 1.5 eV": 0.57}, "shares_at_the_fermi_level_percent": {"Fe 3d": 77, "Si 3p": 8, "the rest": 15}, "states_at_the_fermi_level_per_eV_per_atom_of_its_element": {"Fe 3d": 0.43, "Si 3p": 0.21}}, "ground_state": {"method": "r²SCAN", "program": "our DFT code", "energy_above_hull_meV_per_atom": 36, "magnetic_order": "ferromagnetic"}, "notes_on_the_results": {"notes": ["Within 1.5 eV of the Fermi level the density of states, per eV and atom and averaged over about 0.1 eV, is highest (1.72) at the lower end of that range. Within 1.5 eV of the Fermi level it is lowest (0.47) at +0.60 eV.", "The remaining notes are on the crystal's structure and ground state.", "Another structure of this formula, one from Alexandria in space group P-3m1, lies 35 meV per atom below the crystal."]}, "run_times": {"this_property": ["Our DFT code, r²SCAN single point with density of states (6 atoms, 1,183 k-points, 6,912-point k-mesh for the density of states, spin-polarised): 87 s on 16 vCPUs (AMD EPYC)."]}}